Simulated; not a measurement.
{"formula": "CuNbF6", "space_group": "Fm-3m", "property": "Seebeck coefficient against doping and temperature", "of": {"carriers": "holes"}, "method": {"name": "Boltzmann equation at a constant relaxation time, on HSE06's bands with spin–orbit coupling, as our own script fitted them to its levels and r²SCAN's", "program": "The DFT code and BoltzTraP2 26.3.1", "known_error": "In our tests on 16 doped crystals with gaps under 1 eV in r²SCAN, it missed 66 measured coefficients by 20 μV/K in the median, and nine in ten by under 70."}, "notes": ["BoltzTraP2 interpolated the bands from 70 k-points that symmetry leaves distinct, and misses further points near the edges by about 2 meV.", "Each mass is that of one parabolic band with as many holes and the same conductivity or Seebeck coefficient.", "While one sign of carrier conducts, the coefficient depends on how the relaxation time changes with energy, and not on its length. The second set of values has scattering in proportion to the density of states, which in doped crystals missed measurements by more, nearly always falling short, and sometimes had the wrong sign.", "Doping only moves the Fermi level in the static crystal's bands, which is crude at 10²¹ per cm³. Phonon drag and polarons are left out, and whether the crystal can be so doped or so heated isn't calculated.", "The remaining notes are on the crystal's structure and ground state.", "r²SCAN puts Cu's and Ag's filled d levels too high, so such a compound's gap is typically 1 to 2 eV too narrow, and can close."], "caution": "Some of these results are doubtful; see the notes after them.", "structure": {"cell": {"a": 8.13}, "sites": [["Cu", "4a", 0, 0, 0], ["Nb", "4b", 0.5, 0.5, 0.5], ["F", "24e", 0.2643, 0, 0]], "relaxed_in": "r²SCAN", "starting_structure": "a calculated one from the Open Quantum Materials Database"}, "values": {"net_doping_per_cm3": [1e+18, 1e+19, 1e+20, 1e+21], "seebeck_coefficient_microvolt_per_K": {"300 K": [842, 644, 445, 245], "600 K": [874, 676, 477, 277], "900 K": [884, 686, 488, 287]}, "seebeck_coefficient_with_scattering_by_density_of_states_microvolt_per_K": {"300 K": [840, 642, 443, 245], "600 K": [882, 684, 485, 286], "900 K": [895, 697, 499, 299]}, "conductivity_over_relaxation_time_1e18_per_ohm_m_s": {"300 K": [0.006, 0.06, 0.59, 5.8], "600 K": [0.0043, 0.043, 0.43, 4.2], "900 K": [0.0033, 0.033, 0.33, 3.2]}, "undoped_seebeck_coefficient_microvolt_per_K": {"900 K": 837}, "undoped_seebeck_coefficient_with_scattering_by_density_of_states_microvolt_per_K": {"900 K": 917}, "undoped_conductivity_over_relaxation_time_1e18_per_ohm_m_s": {"900 K": 0.0002}, "undoped_carriers_of_each_sign_per_cm3": {"900 K": 5.4e+16}, "fermi_level_below_the_valence_band_top_eV": {"300 K": [-0.21, -0.15, -0.09, -0.03], "600 K": [-0.45, -0.33, -0.21, -0.09], "900 K": [-0.71, -0.53, -0.35, -0.17]}, "conductivity_mass_in_electron_masses": {"300 K": [4.7, 4.7, 4.7, 4.9], "600 K": [6.5, 6.6, 6.6, 6.8], "900 K": [8.6, 8.6, 8.6, 8.8]}, "seebeck_mass_in_electron_masses": {"300 K": [15, 15, 15, 14], "600 K": [9.5, 9.5, 9.5, 9.1], "900 K": [6.9, 6.9, 6.9, 6.6]}, "highest_power_factor_over_relaxation_time_1e10_W_per_m_K2_s": {"300 K": 35, "600 K": 32, "900 K": 26}, "doping_at_that_power_factor_per_cm3": {"300 K": 1e+21, "600 K": 1e+21, "900 K": 1e+21}, "seebeck_coefficient_at_that_power_factor_microvolt_per_K": {"300 K": 245, "600 K": 277, "900 K": 287}, "gap_of_these_bands_eV": 1.89}, "ground_state": {"method": "r²SCAN", "program": "dft", "energy_above_hull_meV_per_atom": 46, "magnetic_order": "none"}, "notes_on_the_results": {"notes": ["The bands are r²SCAN's, corrected by a fit to HSE06's own levels at 52 k-points. Near the edges the fit misses a point that is left out of it by about 3 meV, on average.", "The bands have a gap of 1.89 eV, against a gap of 0.65 eV in r²SCAN with spin–orbit coupling.", "Within 0.3 eV of their top, the valence bands have maxima at L (one valley) and at L (4 valleys). Valleys with a barrier of under 15 meV between them count as one.", "The undoped values hang on the gap, and the coefficient above all on the assumption that electrons and holes have the same relaxation time. At 900 K they hold only for a perfect crystal, since a real one's defects can outnumber so few carriers. At 900 K the coefficient can be tens of μV/K off, since the sums count no state over 18 kT from the Fermi level. At 300 and 600 K the gap is too wide for the sums to give them.", "The highest power factor is sought among the dopings of 10¹⁷ to 10²¹ per cm³ that give the coefficient the carriers' own sign, and leave the Fermi level within 0.5 eV of the gap. At 300, 600 and 900 K it is still rising at one of those limits."]}, "run_times": {"this_property": ["r²SCAN+SOC single point with band energies, 3 runs (8 atoms, 5×5×5 k-mesh): from 5 s to 11 s (both of those: bands at 4 k-points) on 4 vCPUs, summing to 25 s.", "r²SCAN+SOC single point with band energies (8 atoms, 5×5×5 k-mesh, bands at 70 k-points): 9 s on 16 vCPUs (AMD EPYC).", "Gaussian-process model of a hybrid's correction to the bands, 3 runs: 1 s each on 4 vCPUs (AMD EPYC), summing to 3 s.", "HSE06+SOC single point with band energies, 2 runs (8 atoms, 3×3×3 k-mesh, light settings): 36 s (bands at 28 k-points) and 72 s (bands at 20 k-points) on 16 vCPUs (Intel Xeon).", "BoltzTraP2, band interpolation and Boltzmann transport (8 atoms, 8 bands, 70 irreducible k-points): 5 s on 4 vCPUs (AMD EPYC).", "BoltzTraP2, band interpolation and search for valleys (8 atoms, 8 bands, 70 irreducible k-points): 2 s on 4 vCPUs (AMD EPYC).", "Together these used 34 vCPU-minutes."]}}